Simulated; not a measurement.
{"formula": "LaPd2F11", "space_group": "I4/mcm", "property": "relaxed structure and formation energy", "method": {"name": "r²SCAN", "program": "dft", "known_error": "On oxides and halides in our tests, it missed measured formation enthalpies by 0.07 eV per atom and volumes by 1% on average. Its competing phases and elements may have used any of our builds. Put on one zero, their energies agreed within 0.13 meV per atom in nine of ten, but about one magnetic run in fifty ended in another state."}, "notes": ["A learned potential took the relaxation's first steps, and DFT finished it. No distortion of lower symmetry was looked for, except any that an order of spins or orbitals brings, so the crystal may be unstable against one.", "The hull is built from a list of measured and predicted phases of these elements, in the same method. Most of those were relaxed by a learned potential and then loosely by DFT, which in a few left the potential's cell as it was.", "In our tests the cohesive energies of 22 transition metals missed by 0.4 eV per atom on average, and a compound carries its elements' errors in proportion.", "A label such as F1 counts that element's sites, in the structure's order.", "The formation energy is relative to double hcp La, fcc Pd (ferromagnetic in r²SCAN, unlike the real metal; the moments lower that metal by about 10 meV per Pd atom) and F₂ molecules.", "Our list of phases has no other structure of this formula, so none was compared.", "In our tests on compounds of Rh, Ir, Pd, Pt or Au with oxygen or a halogen, the gap in r²SCAN was typically 30 to 50% narrower than HSE06's, which may itself be too wide."], "values": {"formation_energy_eV_per_atom": -2.259, "energy_above_hull_meV_per_atom": 29, "cohesive_energy_eV_per_atom": 3.82, "band_gap_eV": 1.74, "gap_is_direct": false, "least_direct_gap_eV": 1.78, "density_g_per_cm3": 4.5, "volume_Å3_per_atom": 14.79, "magnetic_order": "none", "dimensions_of_bonding": 3, "is_polar": false, "nearest_neighbours_Å": {"Pd–F": 1.84, "La–F": 2.43}, "neighbours": {"La": "8 F at 2.43 Å", "Pd": "6 F (1 at 1.84, 4 at 1.92 and 1 at 2.02 Å) [PdF₆ octahedron, uneven bonds]", "F1": "2 Pd at 2.02 Å (180° apart)", "F2": "1 Pd at 1.84 Å", "F3": "1 Pd at 1.92 Å and 1 La at 2.43 Å"}, "lowest_mixture_of_other_formulas": [{"formula": "LaPdF7", "space_group": "P2_1/c", "share_of_atoms": 0.643, "formation_energy_eV_per_atom": -2.803, "structure_is_by_analogy": true}, {"formula": "PdF4", "space_group": "I4_1md", "share_of_atoms": 0.357, "formation_energy_eV_per_atom": -1.362, "structure_is_from": "the Materials Project"}], "energy_above_that_mixture_meV_per_atom": 29}, "structure": {"cell": {"a": 8.854, "c": 10.562}, "sites": [["La", "4a", 0, 0, 0.25], ["Pd", "8h", 0.1615, 0.6615, 0], ["F", "4d", 0, 0.5, 0], ["F", "8h", 0.3082, 0.8082, 0], ["F", "32m", 0.0589, 0.2257, 0.3708]], "relaxed_in": "r²SCAN", "before_relaxation": {"source": "a calculated one from the Alexandria database", "space_group": "I4/mcm", "cell": {"a": 8.973, "c": 10.646}, "sites": [["La", "4a", 0, 0, 0.25], ["Pd", "8h", 0.1631, 0.6631, 0], ["F", "4d", 0, 0.5, 0], ["F", "8h", 0.3109, 0.8109, 0], ["F", "32m", 0.0599, 0.2238, 0.3692]]}}, "notes_on_the_results": {"notes": ["Through its 8 F, La shares corners with 8 Pd. Through its 6 F, Pd shares corners with 4 La and 1 Pd (Pd–F–Pd 180°).", "No moments survive from a start with parallel spins.", "The band gap is indirect, from Γ to the zone-boundary point k = (0, 0, 1). The least direct gap lies at the zone-boundary point k = (0, 0, 1). Here k is in the reciprocal axes of the conventional cell."]}, "run_times": {"relaxation_and_ground_state": ["The learned potential PET-MAD, first guess at the structure, which DFT may not use (28 atoms): 15 s on 4 vCPUs (AMD EPYC).", "r²SCAN single point (28 atoms, 3×3×3 k-mesh, spin-polarised): 26 s on 4 vCPUs (AMD EPYC).", "r²SCAN single point (28 atoms, 5×5×5 k-mesh): 10 s on 16 vCPUs (AMD EPYC).", "r²SCAN relaxation (28 atoms, 3×3×3 k-mesh, 5 steps): 24 s on 16 vCPUs (AMD EPYC).", "r²SCAN single point with band energies, 2 runs (28 atoms, 3×3×3 k-mesh): 8 s (bands at 18 k-points) and 11 s (bands at 37 k-points) on 16 vCPUs (AMD EPYC).", "r²SCAN single point with band energies (28 atoms, 3×3×3 k-mesh, bands at 15 k-points): 35 s on 4 vCPUs (Intel Xeon).", "Together these used 19 vCPU-minutes."]}}